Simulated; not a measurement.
{"formula": "Tl2PbIn2Cl6", "space_group": "C2/m", "property": "refractive index and optical absorption", "method": {"name": "r²SCAN+rVV10 by independent particles, moved to HSE06's gap, without excitons, local fields, phonons or spin–orbit coupling", "program": "dft", "known_error": "In our tests on 54 crystals with direct gaps over 1.2 eV, it missed the refractive index measured below the gap by 3% on average, while Abbe numbers were about a quarter too high, and absorption near the edge was often only half the measured."}, "notes": ["If p, d or f levels of Tl and Pb form a band edge, spin–orbit coupling mixes them, which can brighten a weak or forbidden transition, though not one that parity forbids, and can shrink the spread between polarisations.", "The onsets share the error of HSE06's gap. In our tests on ten halides of Tl or Pb, HSE06 without spin–orbit coupling missed the measured gap by 0.3 eV on average, either way.", "In our tests on five halides of Tl or Pb, HSE06's gap with the coupling was 0.4 to 1.0 eV narrower than the measured one.", "The remaining notes are on the crystal's structure and ground state.", "Without spin–orbit coupling, the gap in r²SCAN+rVV10 of a halide of Tl or Pb is typically about 10% too narrow.", "With spin–orbit coupling a gap in r²SCAN+rVV10 is usually too narrow, so it needn't be nearer the real one than the gap without."], "caution": "Some of these results are doubtful; see the notes after them.", "values": {"refractive_index_at_long_wavelengths": 2.1, "electronic_permittivity": 4.42, "refractive_index_at_589_nm": 2.22, "refractive_index_at_589_nm_by_polarisation": {"nearly perpendicular to the ab plane": 2.17, "at 5° from a": 2.19, "along b": 2.3}, "birefringence_at_long_wavelengths": 0.077, "birefringence_at_589_nm": 0.124, "abbe_number": null, "onset_of_direct_absorption_at_1_per_μm_eV": 3.1, "onset_above_band_gap_eV": 0.45, "onset_of_direct_absorption_at_10_per_μm_eV": 3.42, "direct_absorption_at_589_nm_per_μm": 0, "efficiency_of_an_ideal_solar_cell_0.5_μm_thick_by_direct_absorption_percent": 3.1}, "structure": {"cell": {"a": 8.103, "b": 12.028, "c": 7.674, "beta": 103.71}, "sites": [["Tl", "4g", 0, 0.195, 0], ["Pb", "2c", 0, 0, 0.5], ["In", "4h", 0, 0.3593, 0.5], ["Cl", "4i", 0.1858, 0, 0.2193], ["Cl", "8j", 0.2093, 0.1735, 0.7001]], "relaxed_in": "r²SCAN+rVV10", "starting_structure": "a calculated one from the Alexandria database"}, "ground_state": {"method": "r²SCAN+rVV10", "program": "dft", "energy_above_hull_meV_per_atom": 81, "magnetic_order": "none"}, "notes_on_the_results": {"notes": ["Every transition is moved up by 0.48 eV, which makes the least direct gap 2.66 eV, as in HSE06. That is also its band gap, to within 0.02 eV.", "The transition across r²SCAN+rVV10's least direct gap, at Γ, is forbidden or nearly so: its Kane energy 2|p|²/m is under 0.01 eV. The first transition at that point whose mean Kane energy is 1 eV or more lies 0.73 eV higher.", "Direct absorption that is under 1 per μm, but can still matter in a thick piece, begins at the least direct gap of 2.66 eV.", "Some polarisation reaches 1 per μm at 3.08 eV, and at 3.32 eV all of them do, a spread of 0.24 eV. The first polarisation lies along b and the last at 36° from c, 90° apart.", "Up to 10 eV, the mean ε₂, smoothed by 0.1 eV, has peaks of 3.4 at 4.1 eV and 7.4 at 6.2 eV.", "The mean index rises by 0.1095 from 656 to 486 nm, for an Abbe number of 11.2, which doesn't count, since the crystal absorbs at or near those wavelengths.", "Sunlight (AM1.5G) offers 4.5 mA/cm² above the band gap of 2.65 eV, of which a film 500 nm thick on a mirror, with no reflection at its front, absorbs 1.4. With only the radiative loss of a perfect absorber with that gap, a film's efficiency would be 3.1%.", "Spin–orbit coupling, which is left out, narrows the least direct gap by 0.14 eV, and may move the onsets by as much."]}, "run_times": {"this_property": ["HSE06 single point with band energies (11 atoms, 24 k-points, bands at 5 k-points): 29 s on 16 vCPUs (Intel Xeon).", "r²SCAN+rVV10 single point with independent-particle optics (11 atoms, 45 k-points, 117 bands, k·p interpolation between the k-points): 90 s on 4 vCPUs (Intel Xeon).", "r²SCAN+rVV10 single point with independent-particle optics (11 atoms, 45 k-points, 1 k-point for the optics, 23 empty bands): 46 s on 4 vCPUs (Intel Xeon).", "Together these used 17 vCPU-minutes."]}}